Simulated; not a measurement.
{"formula": "Au2ZnBi", "space_group": "P2_1/m", "property": "orbital make-up of the electronic states", "method": {"name": "r²SCAN, with Löwdin's projections of the states", "program": "our DFT code", "known_error": "In our tests on 61 crystals, our DFT code and VASP agreed within 0.05 eV on a centre and 1 point on a share nine times in ten, but another choice of orbitals often changes a share by 10 to 60% of itself, and typically moves a centre by 0.1 eV, or by 0.3 for an early metal's d and 0.7 for a metal's p."}, "notes": ["Our DFT code projects the states on free atoms' orbitals, made orthogonal by Löwdin's method, and our own script averages over energy, so counts and shares are approximate.", "A shell's centre is the mean energy of the middle 80% of its filled states, over all its element's atoms, and its marks are the means around their 10% and 90% points. Its count includes its share of the bonds, so a formally empty shell has one too.", "In our tests against measurement (in arXiv:1505.05245 and arXiv:2007.11150), r²SCAN put the d states of Zn and Cd 1.6 to 3.2 eV too high.", "Energies are from the Fermi level, and states are counted down to −12 eV, or −17 for Zn 3d, Bi 6s and Bi 6p. A shell may have gaps between its marks, so its centre is a mean and needn't be a level. Weight in a distant band can pull a mark far out, and the centre too.", "Densities of states are of both spins, and are converged to about 5%, except beside narrow peaks and in dips. Those at the Fermi level are averaged over about 0.1 eV, so beside a steep edge they take in its tail.", "These states are calculated without spin–orbit coupling, which would split Au 5d and Bi 6p."], "caution": "Some of these results are doubtful; see the notes after them.", "values": {"filled_shells": {"Au 5d": {"electrons_per_atom": 9.7, "centre_eV": -4.87, "lower_mark_eV": -6.4, "upper_mark_eV": -3.5}, "Zn 3d": {"electrons_per_atom": 10.0, "centre_eV": -7.65, "lower_mark_eV": -7.9, "upper_mark_eV": -6.7}, "Bi 6s": {"electrons_per_atom": 2.0, "centre_eV": -11.09, "lower_mark_eV": -12.5, "upper_mark_eV": -4.5}, "Bi 6p": {"electrons_per_atom": 3.4, "centre_eV": -3.4, "lower_mark_eV": -6.8, "upper_mark_eV": -0.6}}, "states_at_the_fermi_level_per_eV_per_atom": 0.33, "mean_states_per_eV_per_atom_in_ranges_from_the_fermi_level": {"−1.5 to 0 eV": 0.32, "−0.3 to 0 eV": 0.31, "0 to 0.3 eV": 0.32, "0 to 1.5 eV": 0.32}, "shares_at_the_fermi_level_percent": {"Bi 6p": 39, "Au 5d": 11, "Bi 6s": 1, "the rest": 48}, "states_at_the_fermi_level_per_eV_per_atom_of_its_element": {"Au 5d": 0.071, "Zn 3d": 0.006, "Bi 6s": 0.02, "Bi 6p": 0.51}}, "structure": {"cell": {"a": 5.567, "b": 4.324, "c": 7.201, "beta": 109.84}, "sites": [["Au", "2e", 0.1645, 0.25, 0.2383], ["Au", "2e", 0.2029, 0.25, 0.8439], ["Zn", "2e", 0.7011, 0.25, 0.9232], ["Bi", "2e", 0.7149, 0.25, 0.4166]], "relaxed_in": "r²SCAN", "starting_structure": "a calculated one from the Alexandria database"}, "ground_state": {"method": "r²SCAN", "program": "our DFT code", "energy_above_hull_meV_per_atom": 47, "magnetic_order": "none"}, "notes_on_the_results": {"notes": ["Within 1.5 eV of the Fermi level the density of states, per eV and atom and averaged over about 0.1 eV, is highest (0.37) at +1.45 eV. Within 1.5 eV of the Fermi level it is lowest (0.29) at −0.70 eV.", "The rest of the states lies in shells that aren't named, such as most elements' outer s, or in no orbital, as between the atoms. At the Fermi level it is so large that the named shells are a poor description. Most metals' empty p shells aren't projected on, so their neighbours' counts and shares take in part of that weight."]}, "run_times": {"this_property": ["Our DFT code, r²SCAN single point with density of states (8 atoms, 336 k-points, 1,950-point k-mesh for the density of states): 34 s on 16 vCPUs (AMD EPYC)."]}}